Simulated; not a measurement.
{"material": "amorphous Sn₅₄Al₂₇Ga₁₀In₉ oxide", "family": "amorphous oxide semiconductors", "design": {"base": "Sn", "second": "Ga", "second_percent": 10, "third": "In", "third_percent": 9, "fourth": "Al", "fourth_percent": 27}, "nominal_atomic_percent": {"Al": 9.75, "Ga": 3.61, "In": 3.25, "O": 63.9, "Sn": 19.49}, "method": "One cell of this glass, which learned potentials quenched from the melt and DFT then relaxed. One cell's values scatter about the glass's. Springs kept the hot anions from pairing. So fast a quench leaves more disorder than a real glass has, and the composition may really crystallise or unmix. VASP then calculated the cells in r²SCAN+rVV10 at one k-point, without spin. A cell counts as relaxed if no force is over 0.15 eV/Å. A learned potential proposes how the ions follow a strain or a field, and directions in which it slides are pinned. That can leave one cell's modulus a fifth too high. The moduli are Voigt's averages, an upper bound. Neighbours are counted within 1.32 times the cation's usual distance to its three nearest anions, and their means are over the cations. The mean bond length averages each kind of bond's median. The formation energy is from the elements' crystals and molecules, whose runs had their own cutoff and k-meshes, with no correction. The electrons' responses are plain r²SCAN's. ε∞ is from our DFT code, by perturbation theory on a 3×3×3 mesh, with the cells as VASP had relaxed them. The ions' part of κ is VASP's, with Born charges from a finite field at one k-point. The spectrum is VASP's, of independent electrons on a 3×3×3 mesh, with the empty bands raised by HSE06's shift. Tauc's line is fitted where α is 30,000 to 200,000 per cm, and no gap is given where it ends well below the cells' lowest transitions. The index is at 633 nm, from our DFT code's ε∞, with that spectrum's dispersion.", "check_against_measurements": {"summary": "Against measurements on dense films and bulk glasses of oxides and oxynitrides, this method's mean error, and its root-mean-square error in a change, were: density 1% low and 5% (45 cases); Young's modulus 18% low and 21% (29 cases); index 1% high and 3% (34 cases); dielectric constant κ 3% low and 37% (76 cases); Tauc gap 13% low and 23% (31 cases, and 1 with no value). Over amorphous materials of all sorts, they were 1% high and 2% for 50 bond lengths, and 1% high and 13% for 53 coordination numbers. No formation energy or thermal conductivity was compared. Those cases had ε∞ from VASP's finite field at one k-point, so the index and κ with our DFT code's ε∞ haven't been compared with measurements.", "properties": {"density": {"bar": "met", "least_change_taken_as_resolved": "12%"}, "Young's modulus": {"bar": "missed, with an error in a change of 21% (23% among films), against a bar of 11% and 64% for predicting no change", "least_change_taken_as_resolved": "26%"}, "refractive index": {"bar": "missed, with an error in a change of 4.1% among films, against a bar of 3.5% and 19% for predicting no change", "least_change_taken_as_resolved": "7%"}, "dielectric constant κ": {"bar": "missed, with an error in a change of 37% (45% among films), against a bar of 15% and 90% for predicting no change", "least_change_taken_as_resolved": "57%"}, "mean bond length": {"bar": "missed, with an error in a change of 2.7% among films, against a bar of 2% and 22% for predicting no change", "least_change_taken_as_resolved": "4%"}, "mean coordination number": {"bar": "missed, with an error in a change of 13% (15% among films), against a bar of 10% and 69% for predicting no change", "least_change_taken_as_resolved": "17%"}}}, "atoms_in_the_cell": {"Al": 9, "Ga": 4, "In": 3, "O": 62, "Sn": 19}, "density_g_per_cm3": 5.75, "youngs_modulus_gpa": 117.981, "mean_coordination": 5.371, "mean_bond_length_angstrom": 2.001, "formation_energy_ev_per_atom": -2.116, "static_dielectric_constant": 12.95, "refractive_index": 2.004, "bulk_modulus_gpa": 111.402, "shear_modulus_gpa": 44.572, "electronic_dielectric_constant": 3.866, "hse06_gap_between_levels_at_gamma_ev": 2.724, "failures": [], "structure_from_the_learned_potential": {"cubic_cell_side_angstrom": 10.61, "positions_angstrom": {"Al": [[10.142, 8.797, 4.935], [0.86, 8.923, 2.48], [6.422, 1.947, 2.341], [2.543, 0.183, 1.252], [5.168, 5.275, 2.774], [4.272, 2.696, 0.257], [2.186, 4.039, 3.646], [4.528, 3.068, 5.183], [0.305, 1.655, 8.046]], "Ga": [[8.0, 7.189, 8.971], [3.166, 2.801, 8.057], [5.151, 7.62, 10.133], [8.626, 2.704, 5.712]], "In": [[5.708, 10.539, 10.167], [1.383, 3.251, 0.192], [4.878, 8.62, 2.683]], "O": [[6.08, 3.733, 6.131], [0.377, 5.337, 7.457], [2.685, 9.51, 2.571], [2.112, 4.525, 1.977], [0.543, 3.149, 3.72], [3.576, 3.939, 6.656], [5.401, 6.446, 6.716], [8.488, 2.251, 3.941], [1.372, 8.959, 9.019], [4.498, 10.1, 4.146], [2.821, 1.917, 1.151], [7.453, 1.303, 6.202], [10.307, 2.261, 1.005], [8.901, 4.617, 5.383], [0.816, 10.237, 1.2], [2.829, 6.906, 7.403], [10.255, 2.199, 6.409], [4.108, 1.334, 8.857], [1.025, 5.424, 10.409], [8.706, 7.607, 1.405], [4.78, 8.906, 8.769], [6.923, 8.28, 3.303], [7.545, 3.147, 1.599], [9.221, 7.132, 4.514], [6.847, 0.751, 8.667], [0.139, 7.725, 6.431], [7.52, 8.853, 8.72], [3.122, 3.596, 9.715], [9.854, 7.155, 9.38], [8.271, 6.048, 7.519], [3.552, 10.071, 0.037], [2.886, 2.568, 4.441], [5.863, 8.831, 0.804], [3.893, 7.711, 5.039], [5.801, 3.355, 9.485], [8.119, 3.294, 7.609], [1.105, 10.601, 4.848], [5.469, 1.491, 0.917], [6.591, 5.848, 1.748], [9.515, 5.214, 2.348], [1.128, 8.203, 4.152], [8.38, 10.543, 0.571], [9.116, 9.815, 5.863], [1.659, 5.322, 4.865], [0.972, 7.405, 1.525], [3.559, 6.804, 10.16], [6.548, 5.639, 4.144], [6.898, 0.319, 3.009], [4.914, 4.083, 1.341], [6.325, 9.56, 6.223], [9.825, 9.403, 3.176], [0.07, 3.103, 9.038], [5.563, 2.309, 3.852], [8.688, 4.936, 10.262], [3.215, 9.698, 6.76], [1.293, 0.982, 9.517], [1.912, 1.714, 7.188], [4.083, 4.685, 4.169], [9.626, 0.482, 8.534], [4.847, 1.611, 6.286], [6.486, 6.385, 9.725], [4.085, 6.695, 2.377]], "Sn": [[9.437, 4.495, 8.442], [2.568, 6.221, 1.072], [4.81, 8.402, 6.836], [1.211, 1.875, 5.226], [10.053, 6.333, 0.637], [10.159, 0.469, 10.522], [6.017, 0.541, 4.924], [6.228, 2.373, 7.713], [7.039, 5.428, 6.068], [9.418, 3.186, 2.536], [8.093, 9.502, 2.21], [8.058, 10.228, 7.418], [10.469, 5.922, 5.538], [6.7, 4.552, 0.231], [1.01, 7.248, 8.185], [2.673, 9.38, 4.768], [3.454, 5.815, 5.878], [7.976, 6.539, 3.025], [2.842, 10.275, 8.769]]}}, "structure_relaxed_by_dft": {"cubic_cell_side_angstrom": 10.591, "positions_angstrom": {"Al": [[10.1, 8.762, 4.93], [0.847, 8.913, 2.488], [6.409, 1.944, 2.332], [2.546, 0.17, 1.258], [5.154, 5.25, 2.763], [4.271, 2.678, 0.243], [2.192, 4.041, 3.637], [4.514, 3.062, 5.168], [0.314, 1.654, 8.039]], "Ga": [[7.985, 7.175, 8.951], [3.163, 2.806, 8.042], [5.148, 7.604, 10.116], [8.607, 2.696, 5.706]], "In": [[5.74, 10.513, 10.157], [1.383, 3.248, 0.206], [4.859, 8.596, 2.69]], "O": [[6.058, 3.725, 6.122], [0.379, 5.309, 7.438], [2.68, 9.476, 2.563], [2.102, 4.512, 1.968], [0.533, 3.168, 3.726], [3.565, 3.941, 6.633], [5.404, 6.441, 6.693], [8.473, 2.228, 3.934], [1.373, 8.944, 8.995], [4.486, 10.098, 4.139], [2.82, 1.902, 1.15], [7.433, 1.3, 6.195], [10.285, 2.251, 1.016], [8.883, 4.601, 5.355], [0.813, 10.213, 1.201], [2.836, 6.901, 7.385], [10.242, 2.219, 6.415], [4.124, 1.348, 8.857], [1.022, 5.425, 10.378], [8.665, 7.594, 1.381], [4.781, 8.894, 8.75], [6.895, 8.256, 3.32], [7.539, 3.134, 1.586], [9.193, 7.111, 4.51], [6.849, 0.765, 8.659], [0.138, 7.698, 6.428], [7.509, 8.853, 8.729], [3.112, 3.599, 9.706], [9.842, 7.149, 9.365], [8.264, 6.044, 7.49], [3.562, 10.041, 0.043], [2.877, 2.565, 4.429], [5.876, 8.807, 0.819], [3.891, 7.702, 5.011], [5.777, 3.351, 9.471], [8.085, 3.3, 7.605], [1.116, 0.02, 4.775], [5.466, 1.479, 0.911], [6.572, 5.836, 1.735], [9.491, 5.209, 2.341], [1.117, 8.2, 4.162], [8.353, 10.538, 0.569], [9.139, 9.819, 5.88], [1.665, 5.325, 4.848], [0.959, 7.389, 1.54], [3.538, 6.809, 10.137], [6.531, 5.601, 4.127], [6.888, 0.316, 3.0], [4.905, 4.061, 1.338], [6.323, 9.535, 6.21], [9.782, 9.371, 3.167], [0.068, 3.091, 9.041], [5.552, 2.31, 3.84], [8.674, 4.934, 10.248], [3.211, 9.693, 6.749], [1.303, 0.978, 9.499], [1.914, 1.702, 7.17], [4.072, 4.675, 4.156], [9.613, 0.484, 8.525], [4.828, 1.604, 6.275], [6.467, 6.356, 9.691], [4.075, 6.673, 2.368]], "Sn": [[9.423, 4.482, 8.431], [2.556, 6.214, 1.069], [4.804, 8.39, 6.818], [1.202, 1.886, 5.215], [10.032, 6.328, 0.638], [10.142, 0.472, 10.509], [6.01, 0.541, 4.91], [6.198, 2.369, 7.707], [7.029, 5.412, 6.052], [9.397, 3.184, 2.542], [8.051, 9.466, 2.188], [8.043, 10.219, 7.411], [10.456, 5.901, 5.523], [6.689, 4.538, 0.223], [1.019, 7.218, 8.18], [2.667, 9.375, 4.762], [3.46, 5.814, 5.859], [7.951, 6.525, 3.016], [2.851, 10.258, 8.758]]}}, "run_times": ["r²SCAN response to a field in our DFT code, 4 runs (97 atoms): 24 to 30 s each on one H100."]}